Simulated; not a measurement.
{"formula": "Zr3Bi", "space_group": "I-4", "property": "Bader charges", "method": {"name": "r²SCAN, with Bader's analysis of the density", "program": "our DFT code", "known_error": "In our tests on over 100 crystals, our DFT code's and VASP's mean charges of an element differed by 0.01 e in the median, and by about 0.3 e at most, in perchlorates, where our DFT code's match a calculation with all the electrons."}, "notes": ["Sites are numbered by element in the order of the structure's list, and are given only where an element's atoms differ by 0.05 e or more.", "A Bader charge is not an oxidation state: in a salt it's usually smaller, and in an alloy it also counts how the atoms share the space.", "Our own script averages the atoms' charges, and gives any maximum of the density on a bond between two like atoms of a non-metal or metalloid to those atoms.", "Electrons between the atoms, as in an electride, count as an atom's unless the density has a maximum there.", "The values leave out spin–orbit coupling."], "structure": {"cell": {"a": 11.516, "c": 5.828}, "sites": [["Zr", "8g", 0.0243, 0.1452, 0.2224], ["Zr", "8g", 0.0801, 0.6049, 0.0487], ["Zr", "8g", 0.1849, 0.7142, 0.4823], ["Bi", "8g", 0.034, 0.2111, 0.7209]], "relaxed_in": "r²SCAN", "starting_structure": "a calculated one from the Materials Project"}, "values": {"mean_charges_e": {"Zr": 0.59, "Bi": -1.76}, "charges_of_unlike_sites_e": {"Zr1": 0.79, "Zr2": 0.46, "Zr3": 0.52}, "mean_basin_volumes_Å3": {"Zr": 21.2, "Bi": 32.9}}, "ground_state": {"method": "r²SCAN", "program": "our DFT code", "energy_above_hull_meV_per_atom": 0, "magnetic_order": "none"}, "run_times": {"this_property": ["Our DFT code, r²SCAN single point with Bader charges (16 atoms, 320 k-points): 91 s on 4 vCPUs (AMD EPYC 9R45)."]}}